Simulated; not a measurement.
{"formula": "Ti9ZnBi2", "space_group": "P4/mmm", "property": "orbital make-up of the electronic states", "method": {"name": "r²SCAN, with Löwdin's projections of the states", "program": "our DFT code", "known_error": "In our tests on 61 crystals, our DFT code and VASP agreed within 0.05 eV on a centre and 1 point on a share nine times in ten, but another choice of orbitals often changes a share by 10 to 60% of itself, and typically moves a centre by 0.1 eV, or by 0.3 for an early metal's d and 0.7 for a metal's p."}, "notes": ["Our DFT code projects the states on free atoms' orbitals, made orthogonal by Löwdin's method, and our own script averages over energy, so counts and shares are approximate.", "A shell's centre is the mean energy of the middle 80% of its filled states, over all its element's atoms, and its marks are the means around their 10% and 90% points. Its count includes its share of the bonds, so a formally empty shell has one too.", "In our tests against measurement (in arXiv:1505.05245 and arXiv:2007.11150), r²SCAN put the d states of Zn and Cd 1.6 to 3.2 eV too high.", "Energies are from the Fermi level, and states are counted down to −17 eV. A shell may have gaps between its marks, so its centre is a mean and needn't be a level. Weight in a distant band can pull a mark far out, and the centre too.", "Densities of states are of both spins, and are converged to about 5%, except beside narrow peaks and in dips. Those at the Fermi level are averaged over about 0.1 eV, so beside a steep edge they take in its tail.", "The rest of the states lies in shells that aren't named, such as most elements' outer s, or in no orbital, as between the atoms. Most metals' empty p shells aren't projected on, so their neighbours' counts and shares take in part of that weight.", "These states are calculated without spin–orbit coupling, which would split Bi 6p.", "The remaining notes are on the crystal's structure and ground state.", "r²SCAN can give a metal moments that are too large, or that the real one lacks, and can choose the wrong order."], "caution": "The crystal's structure or ground state is in some doubt; see the notes after the results.", "structure": {"cell": {"a": 4.096, "c": 12.886}, "sites": [["Ti", "1a", 0, 0, 0], ["Ti", "2e", 0, 0.5, 0.5], ["Ti", "2g", 0, 0, 0.326], ["Ti", "4i", 0, 0.5, 0.1522], ["Zn", "1c", 0.5, 0.5, 0], ["Bi", "2h", 0.5, 0.5, 0.3274]], "relaxed_in": "r²SCAN", "starting_structure": "a calculated one from the Alexandria database"}, "values": {"filled_shells": {"Ti 3d": {"electrons_per_atom": 3.0, "centre_eV": -1.28, "lower_mark_eV": -3.6, "upper_mark_eV": -0.3}, "Zn 3d": {"electrons_per_atom": 9.9, "centre_eV": -7.02, "lower_mark_eV": -7.1, "upper_mark_eV": -7.0}, "Bi 6s": {"electrons_per_atom": 1.6, "centre_eV": -12.21, "lower_mark_eV": -12.7, "upper_mark_eV": -10.1}, "Bi 6p": {"electrons_per_atom": 3.8, "centre_eV": -4.06, "lower_mark_eV": -5.6, "upper_mark_eV": -2.1}}, "states_at_the_fermi_level_per_eV_per_atom": 0.83, "mean_states_per_eV_per_atom_in_ranges_from_the_fermi_level": {"−1.5 to 0 eV": 1.09, "−0.3 to 0 eV": 0.84, "0 to 0.3 eV": 1.1, "0 to 1.5 eV": 1.0}, "shares_at_the_fermi_level_percent": {"Ti 3d": 88, "Bi 6p": 2, "the rest": 10}, "states_at_the_fermi_level_per_eV_per_atom_of_its_element": {"Ti 3d": 0.97, "Zn 3d": 0.02, "Bi 6s": 0.01, "Bi 6p": 0.12}}, "ground_state": {"method": "r²SCAN", "program": "our DFT code", "energy_above_hull_meV_per_atom": 57, "magnetic_order": "antiferromagnetic"}, "notes_on_the_results": {"notes": ["Within 1.5 eV of the Fermi level the density of states, per eV and atom and averaged over about 0.1 eV, is highest (1.50) at the upper end of that range. Within 1.5 eV of the Fermi level it is lowest (0.55) at +0.95 eV.", "The remaining notes are on the crystal's structure and ground state.", "In its magnetic order, a distortion strains the crystal by up to 1.0% and shifts atoms by up to 0.05 Å, which is averaged out in the structure that is given."]}, "run_times": {"this_property": ["Our DFT code, r²SCAN single point with density of states (24 atoms, 135 k-points, 640-point k-mesh for the density of states, spin-polarised): 3.2 min on 16 vCPUs (AMD EPYC)."]}}